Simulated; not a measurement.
{"formula": "TlHoGeBr6", "space_group": "P312", "property": "band gap", "method": {"name": "HSE06, without phonons or spin–orbit coupling, but for the values that name the coupling", "program": "our DFT code", "known_error": "In our tests on ten halides of Tl or Pb, HSE06 without spin–orbit coupling missed the measured gap by 0.3 eV on average, either way."}, "notes": ["HSE06's band edges were sought on its k-mesh, at points where the ground state's bands lie at or near their edges, and where its own levels pointed to a narrower gap. So a place that symmetry doesn't fix is usually taken from those bands, and is only rough.", "Real 4f levels can lie within the gap, and absorb light below it.", "In our tests on five halides of Tl or Pb, HSE06's gap with the coupling was 0.4 to 1.0 eV narrower than the measured one.", "Coordinates of k are in the reciprocal axes of the conventional cell.", "The remaining notes are on the crystal's structure and ground state.", "Ho is calculated as trivalent, with its 4f electrons held in the core, so their moment and levels are left out. Its PAW file is pslibrary's, regenerated with an added f projector that was set by agreement with VASP.", "The ground state's values with spin–orbit coupling are our DFT code's without it, plus the changes that VASP finds in r²SCAN, since our DFT code can't add it with our PAW files that hold 4f electrons in the core."], "caution": "The crystal's structure or ground state is in some doubt; see the notes after the results.", "values": {"band_gap_eV": 3.94, "gap_type": "indirect", "valence_top_at": "Γ", "conduction_bottom_at": "near k = (0.47, −0.22, 0.21)", "least_direct_gap_eV": 4.19, "least_direct_gap_at": "Γ", "band_gap_with_spin_orbit_eV": 3.78, "least_direct_gap_with_spin_orbit_eV": 3.95}, "structure": {"cell": {"a": 7.21, "c": 6.89}, "sites": [["Tl", "1a", 0, 0, 0], ["Ho", "1d", "1/3", "2/3", 0.5], ["Ge", "1f", "2/3", "1/3", 0.5], ["Br", "6l", 0.0018, 0.3734, 0.2666]], "relaxed_in": "r²SCAN+rVV10", "starting_structure": "a calculated one from the Alexandria database"}, "ground_state": {"method": "r²SCAN+rVV10", "program": "our DFT code", "energy_above_hull_meV_per_atom": 28, "band_gap_eV": 3.45, "band_gap_with_spin_orbit_eV": 3.28, "magnetic_order_without_4f_moments": "none"}, "notes_on_the_results": {"notes": ["The gap with spin–orbit coupling is HSE06's, less the 0.16 eV that the coupling takes from the gap in VASP's r²SCAN on this structure. That is only an estimate, and may be too wide, since VASP's band edges weren't searched for. The least direct gap with it is estimated in the same way. The coupling can't be added in our DFT code, since our PAW files with 4f electrons in the core are only scalar-relativistic.", "The remaining notes are on the crystal's structure and ground state.", "The ground state's band edges weren't searched for again with spin–orbit coupling, so its gap with that may be too wide."]}, "run_times": {"this_property": ["Our DFT code, HSE06 single point with band energies (9 atoms, 3×3×3 k-mesh, bands at 6 k-points): 82 s on 16 vCPUs (Intel Xeon)."]}}